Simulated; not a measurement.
{"formula": "Li2CaGeO4", "space_group": "I-42m", "property": "point defect", "of": {"defect": "Ge on Li's site"}, "method": {"name": "r²SCAN supercell at one k-point, searched from several starting structures in PBEsol, corrected for its size, and set against HSE06's band edges", "program": "VASP 6.6.1, with our DFT code for the band edges and the permittivity, and pydefect 0.10.1 for the correction"}, "notes": ["Charges from +3 to −3 were calculated, in a supercell of 64 atoms whose images lie 9.8 Å apart. There, at one mean-value k-point, away from Γ, VASP relaxed 25 defect structures with PBEsol, and then, with r²SCAN, the best at each charge that the defect held. A relaxation stops, often at its first step in the second functional, once it is predicted to gain under 4 meV more in the first or 8 meV in the second, and that gain is counted. One that runs out of steps may have up to 50 meV left. The size correction (after Kumagai and Oba) uses a static permittivity of 8.2 to 12.1 by axis.", "The remaining notes are on the crystal's structure and ground state.", "The gap in r²SCAN is typically 20 to 30% too narrow, by our tests."], "values": {"host_band_gap_eV": 6.17, "stable_charges": [3, 2, 1, 0, -1, -2, -3], "transition_levels": [{"charges": "+3/+2", "above_valence_band_eV": 2.71, "below_conduction_band_eV": 3.47}, {"charges": "+2/+1", "above_valence_band_eV": 2.72, "below_conduction_band_eV": 3.46}, {"charges": "+1/0", "above_valence_band_eV": 4.95, "below_conduction_band_eV": 1.23}, {"charges": "0/-1", "above_valence_band_eV": 5.09, "below_conduction_band_eV": 1.08}, {"charges": "-1/-2", "above_valence_band_eV": 5.13, "below_conduction_band_eV": 1.05}, {"charges": "-2/-3", "above_valence_band_eV": 5.55, "below_conduction_band_eV": 0.63}], "formation_energy_with_fermi_level_at_valence_band_top_eV": {"+3": -6.18, "+2": -3.48, "+1": -0.76, "0": 4.18, "-1": 9.28, "-2": 14.4, "-3": 19.95}, "formation_energy_with_fermi_level_in_mid_gap_eV": 2.33, "growth_for_these_energies": {"favours_the_defect": "most", "chemical_potentials_from_elements_at_0_K_eV": {"Ge": 0.0, "Li": -1.92}, "in_equilibrium_with": ["elemental Ge", "solid Ca₂GeO₄ from the Materials Project", "solid Li₂GeO₃ from the Materials Project"]}, "opposite_growth": {"chemical_potentials_from_elements_at_0_K_eV": {"Ge": -4.79, "Li": -2.53}, "in_equilibrium_with": ["O₂ gas at 1000 K and 1 bar", "solid Li₄GeO₄ from the Materials Project", "solid CaO from the Materials Project"], "adds_to_formation_energy_eV": 4.18}, "unpaired_electrons": {"+3": 0, "+2": 1, "+1": 0, "0": 1, "-1": 0, "-2": 1, "-3": 0}, "capture_of_a_carrier": {"charge_before": 2, "captures": "electron", "zero_phonon_line_eV": 3.46, "relaxation_energy_eV": 1.46, "mean_phonon_energy_meV": 63, "huang_rhys_factor": 23.0, "classical_barrier_to_nonradiative_capture_eV": 0.69, "emission_peak_if_radiative_eV": 2.0, "emission_width_at_300_K_eV": 0.78}}, "structure": {"cell": {"a": 5.124, "c": 6.583}, "sites": [["Li", "4d", 0, 0.5, 0.25], ["Ca", "2a", 0, 0, 0], ["Ge", "2b", 0, 0, 0.5], ["O", "8i", 0.2019, 0.2019, 0.3508]], "relaxed_in": "r²SCAN", "starting_structure": "a measured one from the Crystallography Open Database"}, "ground_state": {"method": "r²SCAN", "program": "our DFT code", "energy_above_hull_meV_per_atom": 0, "magnetic_order": "none"}, "notes_on_the_results": {"notes": ["Aligned by the mean electrostatic potential, HSE06's valence-band top lies 0.83 eV below r²SCAN's, and its conduction-band bottom 0.25 eV above r²SCAN's, whose gap is 5.09 eV with the supercell's settings. Unless it is said below, a deep level stays put while those edges move, so its depth changes by that edge's shift.", "At a charge of +3, it has 4 O at 1.79 Å, where Li had 4 O at 1.96 Å. At a charge of +2, with one unpaired electron and 75% of the atoms' spin on one Ge and two O, it has 4 O at 1.88 to 1.95 Å, where Li had 4 O at 1.96 Å, and lies 0.3 Å off the site. At a charge of +1, it has 4 O at 1.97 to 2.09 Å, where Li had 4 O at 1.96 Å, and lies 0.5 Å off the site. At a charge of 0, with one unpaired electron and 52% of the atoms' spin on one Ge, it has 3 O at 2.05 to 2.19 Å, where Li had 4 O at 1.96 Å (of which 1 O is now 2.62 Å away), and one O atom has moved 0.9 Å away from the defect's site. At a charge of −1, it has 3 O at 2.06 to 2.47 Å, where Li had 4 O at 1.96 Å (of which 1 O is now 2.52 Å away), and lies 0.4 Å off the site, and one O atom has moved 1.1 Å away from the defect's site.", "At a charge of +2 the defect can capture an electron from the conduction-band bottom, which frees 3.46 eV. The atoms then move, by 2.4 amu^½ Å in mass-weighted distance, and give 1.46 eV to phonons, so the emission peaks at 2.00 eV. Of that relaxation, 0.46 eV is the correction for the cell's size, mostly for the ions' polarisation beyond it. The motion and its forces are only those within the cell. By the forces that set off that motion, the phonons' mean energy is 63 meV, and so the Huang–Rhys factor is 23. That makes the band 0.72 eV wide at half its height in the cold, and 0.78 eV at 300 K. The two states' parabolas cross 0.69 eV up, which is the classical barrier to capture without light. Any error in HSE06's gap passes into these energies. Stiff modes rule the phonons' mean energy, so the Huang–Rhys factor is a lower bound. In our tests in GaN, this method's emission peaks were 0.15 to 0.9 eV too low.", "O₂ is taken as no richer than at 1000 K and 1 bar, and all else is at 0 K. With the Fermi level less than 2.06 eV above the valence-band top its energy is below zero, so it would form until it had pushed the Fermi level back.", "The size correction reaches 2.7 eV, so the energy at a charge of +3 is less sure. The charges +2, 0 and −1 are stable by 0.07 eV at most, which is within this method's error, so they may not all be stable. Its structure at a charge of −2 and −3 isn't described here, and may differ by bonds that are broken or made. Only the nearest neighbours are listed, so longer bonds may be left out. HSE06 often makes so wide a gap too narrow, by a few tenths of an eV or, in the widest, by over 2 eV, so levels may lie further from one edge or both than is given, and one just inside the true gap may be missed. The edges' error also passes into the formation energies of charged states, and of those with a shallow or localised carrier."], "on_the_method": {"known_error": "This sort of defect wasn't checked systematically, but donors' levels deeper than 0.1 eV were 0.4 eV from measured ones on average, and anion vacancies' 0.6 eV; formation energies were 0.5 eV off for Schottky and Frenkel pairs, nearly all in halides, and a like calculation of neutral oxygen vacancies was 0.8 eV off."}}, "run_times": {"this_property": ["Our DFT code, r²SCAN single point (8 atoms, 5×5×5 k-mesh): 5 s on 4 vCPUs (AMD EPYC).", "Our DFT code, HSE06 single point with band energies (8 atoms, 75 k-points, bands at 3 k-points): 18 s on 16 vCPUs (AMD EPYC).", "Our DFT code, r²SCAN single point with band energies (8 atoms, 6×6×6 k-mesh, bands at 4 k-points): 7 s on 4 vCPUs (AMD EPYC).", "Our DFT code, r²SCAN DFPT Γ-point phonons, permittivity and Born charges with their ground state (8 atoms, 5×5×5 k-mesh, further k-points of its own for the field's response): 22 s on 4 vCPUs (AMD EPYC).", "pydefect, finite-size charge corrections, 30 runs: 2 to 3 s each on 4 vCPUs, summing to 72 s.", "Its runs, timed or not, include those on the perfect crystal, and any on an element, but not those behind its hull of competing phases."]}}